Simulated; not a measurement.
{"formula": "KAlH4", "space_group": "Pnma", "property": "band gap", "method": {"name": "HSE06, without phonons or spin–orbit coupling, but for the values that name the coupling", "program": "dft"}, "notes": ["Coordinates of k are in the reciprocal axes of the conventional cell."], "values": {"band_gap_eV": 6.22, "gap_type": "direct", "valence_top_at": "Γ", "conduction_bottom_at": "Γ", "least_direct_gap_eV": 6.22, "band_gap_with_spin_orbit_eV": 6.22}, "structure": {"cell": {"a": 8.788, "b": 5.701, "c": 7.268}, "sites": [["K", "4c", 0.1769, 0.25, 0.1636], ["Al", "4c", 0.0687, 0.25, 0.6811], ["H", "4c", 0.2129, 0.25, 0.5417], ["H", "4c", 0.4076, 0.25, 0.9272], ["H", "8d", 0.0802, 0.0198, 0.8127]], "relaxed_in": "r²SCAN", "starting_structure": "a calculated one from the Materials Project"}, "ground_state": {"method": "r²SCAN", "program": "dft", "energy_above_hull_meV_per_atom": 0, "band_gap_eV": 5.55, "magnetic_order": "none"}, "notes_on_the_results": {"notes": ["The valence bands are as high at a point near k = (0, 0.37, 0.4), to within 0.01 eV.", "Spin–orbit coupling doesn't change the gap in r²SCAN on this structure, and so is taken not to change HSE06's."], "on_the_method": {"known_error": "In our tests on 19 crystals other than halides to which it gave over 6 eV, HSE06 missed the measured gap, mostly an edge of absorption, by 0.65 eV on average, and was usually too narrow."}}, "run_times": {"this_property": ["HSE06 single point with band energies (24 atoms, 16 k-points, bands at 2 k-points): 15 s on 16 vCPUs (AMD EPYC).", "r²SCAN+SOC single point with band energies (24 atoms, 24 k-points, with a search for the band edges over many further k-points): 12 s on 16 vCPUs (AMD EPYC).", "Together these used 7.2 vCPU-minutes.", "Of these, the runs added for a study of the band edges with spin–orbit coupling (methods run: r²SCAN+SOC) used 3.2 vCPU-minutes.", "A calculation may also rest on runs that weren't added for it."]}}